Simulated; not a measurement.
{"formula": "Cd2PdCl8", "space_group": "C2/m", "property": "effective masses", "method": {"name": "r²SCAN+rVV10 without spin–orbit coupling or phonons, as the bare bands' conductivity masses, averaged over each edge's carriers at 300 K", "program": "The DFT code and BoltzTraP2 26.3.1"}, "notes": ["A carrier's mass is the harmonic mean over directions.", "The distance to the next band is the least at one k-point, among the states within 0.1 eV of the edge.", "Coordinates of k are in the reciprocal axes of the conventional cell.", "The remaining notes are on the crystal's structure and ground state.", "In our tests on compounds of Rh, Ir, Pd, Pt or Au with oxygen or a halogen, the gap in r²SCAN+rVV10 was typically 30 to 50% narrower than HSE06's, which may itself be too wide."], "caution": "Some of these results are doubtful; see the notes after them.", "values": {"electron_mass_mₑ": 9.6, "electron_masses_by_direction_mₑ": {"along b": 5.0, "at 20° from [101]": 13, "at 18° from [10−1]": 27}, "electron_density_of_states_mass_mₑ": 10, "effective_density_of_conduction_states_at_300_K_per_cm3": 8.4e+20, "conduction_bottom_at": "zone-boundary point k = (0, 0, 0.5)", "distance_to_the_next_conduction_band_eV": 0.07, "hole_mass_mₑ": 5.1, "hole_masses_by_direction_mₑ": {"at 26° from [101]": 3.5, "along b": 4.1, "at 13° from [10−1]": 17}, "hole_density_of_states_mass_mₑ": 10, "effective_density_of_valence_states_at_300_K_per_cm3": 8.2e+20, "valence_top_at": "Γ", "distance_to_the_next_valence_band_eV": 0.01}, "structure": {"cell": {"a": 13.439, "b": 6.435, "c": 6.454, "beta": 93.79}, "sites": [["Cd", "4i", 0.1508, 0, 0.5029], ["Pd", "2a", 0, 0, 0], ["Cl", "4i", 0.1624, 0, 0.8917], ["Cl", "4i", 0.3203, 0, 0.396], ["Cl", "8j", 0.0487, 0.2476, 0.2491]], "relaxed_in": "r²SCAN+rVV10", "starting_structure": "a calculated one from the Alexandria database"}, "ground_state": {"method": "r²SCAN+rVV10", "program": "dft", "energy_above_hull_meV_per_atom": 93, "magnetic_order": "none"}, "notes_on_the_results": {"notes": ["HSE06 puts the conduction bottom at zone-boundary point k = (1, 0, 0), so the electrons' masses may differ from these."], "on_the_method": {"known_error": "We have no test on bands as narrow as its electrons' and holes', whose masses depend strongly on the functional, and whose real carriers often hop as small polarons."}}, "run_times": {"this_property": ["r²SCAN+rVV10 single point with band energies, 5 runs (11 atoms, 36 k-points): from 8 s (bands at 58 k-points) to 12 s (bands at 300 k-points) on 16 vCPUs, summing to 49 s.", "r²SCAN+rVV10 single point with band energies (11 atoms, 36 k-points, bands at 1 k-point): 12 s on 4 vCPUs (Intel Xeon).", "BoltzTraP2, band interpolation and Boltzmann transport (11 atoms, 9 bands, 583 irreducible k-points): 7 s on 4 vCPUs (AMD EPYC).", "Together these used 14 vCPU-minutes."]}}